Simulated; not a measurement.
{"formula": "C26H20B2Cl2N4O4", "space_group": "P-1", "property": "electric field gradients and quadrupole couplings", "method": {"name": "r²SCAN+rVV10", "program": "dft", "known_error": "In our tests on 74 crystals, 83 quadrupole couplings of various elements lay typically 10% from the measured ones, and within 25% four times in five, though small ones can be far off."}, "notes": ["The gradients are for atoms at rest. Vzz is the tensor's principal value of largest size. A coupling is the size of eQVzz/h, for the isotope's tabulated quadrupole moment Q (Stone, IAEA, INDC(NDS)-0833, 2021). A site's number counts its element's sites in the structure's order.", "Our tests had no ²H, and no ¹⁴N in a molecule. Where water or a CH₃, NH₃ or NH₄ group turns, a measured coupling is an average, and can be far smaller."], "caution": "The crystal's structure or ground state is in some doubt; see the notes after the results.", "structure": {"cell": {"a": 6.608, "b": 9.403, "c": 10.296, "alpha": 111.38, "beta": 92.48, "gamma": 98.26}, "sites": [["C", "2i", 0.0163, 0.1978, 0.1339], ["C", "2i", 0.0407, 0.7252, 0.734], ["C", "2i", 0.0794, 0.0272, 0.5579], ["C", "2i", 0.0875, 0.7752, 0.3229], ["C", "2i", 0.1025, 0.6412, 0.204], ["C", "2i", 0.1263, 0.8399, 0.9816], ["C", "2i", 0.2344, 0.6853, 0.7147], ["C", "2i", 0.2492, 0.8316, 0.4387], ["C", "2i", 0.2701, 0.5703, 0.1981], ["C", "2i", 0.3237, 0.8026, 0.9678], ["C", "2i", 0.3737, 0.7247, 0.8323], ["C", "2i", 0.4199, 0.7537, 0.4286], ["C", "2i", 0.4302, 0.6279, 0.311], ["H", "2i", 0.021, 0.4005, 0.8806], ["H", "2i", 0.0821, 0.8996, 0.0852], ["H", "2i", 0.1683, 0.1682, 0.121], ["H", "2i", 0.2745, 0.6255, 0.6102], ["H", "2i", 0.2841, 0.4691, 0.1067], ["H", "2i", 0.2569, 0.1954, 0.8297], ["H", "2i", 0.4374, 0.4298, 0.6983], ["H", "2i", 0.4468, 0.019, 0.7003], ["H", "2i", 0.4611, 0.2022, 0.484], ["H", "2i", 0.5263, 0.6958, 0.8178], ["B", "2i", 0.4824, 0.8473, 0.0998], ["O", "2i", 0.3483, 0.2234, 0.9163], ["O", "2i", 0.4421, 0.9528, 0.2236], ["N", "2i", 0.072, 0.1521, 0.6733], ["N", "2i", 0.2415, 0.9552, 0.5532], ["Cl", "2i", 0.1384, 0.3248, 0.4119]], "relaxed_in": "r²SCAN+rVV10", "starting_structure": "a measured one from the Crystallography Open Database"}, "values": {"sites": {"C1": {"Vzz_1e21_V_per_m2": 2.64, "asymmetry": 0.29}, "C2": {"Vzz_1e21_V_per_m2": -3.82, "asymmetry": 0.77}, "C3": {"Vzz_1e21_V_per_m2": 2.08, "asymmetry": 0.27}, "C4": {"Vzz_1e21_V_per_m2": 3.0, "asymmetry": 0.64}, "C5": {"Vzz_1e21_V_per_m2": 2.66, "asymmetry": 0.46}, "C6": {"Vzz_1e21_V_per_m2": 3.39, "asymmetry": 0.13}, "C7": {"Vzz_1e21_V_per_m2": 2.43, "asymmetry": 0.32}, "C8": {"Vzz_1e21_V_per_m2": 2.97, "asymmetry": 0.65}, "C9": {"Vzz_1e21_V_per_m2": 3.72, "asymmetry": 0.21}, "C10": {"Vzz_1e21_V_per_m2": 3.66, "asymmetry": 0.51}, "C11": {"Vzz_1e21_V_per_m2": 3.23, "asymmetry": 0.17}, "C12": {"Vzz_1e21_V_per_m2": 2.76, "asymmetry": 0.43}, "C13": {"Vzz_1e21_V_per_m2": 3.57, "asymmetry": 0.2}, "H1": {"Vzz_1e21_V_per_m2": 2.87, "asymmetry": 0.07, "isotope": "2H", "quadrupole_coupling_size_MHz": 0.198, "highest_NQR_line_MHz": 0.152}, "H2": {"Vzz_1e21_V_per_m2": 2.86, "asymmetry": 0.04, "isotope": "2H", "quadrupole_coupling_size_MHz": 0.198, "highest_NQR_line_MHz": 0.15}, "H3": {"Vzz_1e21_V_per_m2": 2.88, "asymmetry": 0.06, "isotope": "2H", "quadrupole_coupling_size_MHz": 0.199, "highest_NQR_line_MHz": 0.152}, "H4": {"Vzz_1e21_V_per_m2": 2.88, "asymmetry": 0.07, "isotope": "2H", "quadrupole_coupling_size_MHz": 0.199, "highest_NQR_line_MHz": 0.153}, "H5": {"Vzz_1e21_V_per_m2": 2.72, "asymmetry": 0.06, "isotope": "2H", "quadrupole_coupling_size_MHz": 0.188, "highest_NQR_line_MHz": 0.144}, "H6": {"Vzz_1e21_V_per_m2": 3.31, "asymmetry": 0.08, "isotope": "2H", "quadrupole_coupling_size_MHz": 0.229, "highest_NQR_line_MHz": 0.176}, "H7": {"Vzz_1e21_V_per_m2": 2.84, "asymmetry": 0.05, "isotope": "2H", "quadrupole_coupling_size_MHz": 0.196, "highest_NQR_line_MHz": 0.15}, "H8": {"Vzz_1e21_V_per_m2": 3.27, "asymmetry": 0.09, "isotope": "2H", "quadrupole_coupling_size_MHz": 0.226, "highest_NQR_line_MHz": 0.175}, "H9": {"Vzz_1e21_V_per_m2": 2.82, "asymmetry": 0.07, "isotope": "2H", "quadrupole_coupling_size_MHz": 0.195, "highest_NQR_line_MHz": 0.149}, "H10": {"Vzz_1e21_V_per_m2": 2.89, "asymmetry": 0.05, "isotope": "2H", "quadrupole_coupling_size_MHz": 0.2, "highest_NQR_line_MHz": 0.152}, "B": {"Vzz_1e21_V_per_m2": 3.02, "asymmetry": 0.39, "isotope": "11B", "quadrupole_coupling_size_MHz": 2.96, "highest_NQR_line_MHz": 1.52}, "O1": {"Vzz_1e21_V_per_m2": 10.2, "asymmetry": 0.13, "isotope": "17O", "quadrupole_coupling_size_MHz": 6.31, "highest_NQR_line_MHz": 1.89}, "O2": {"Vzz_1e21_V_per_m2": 10.1, "asymmetry": 0.2, "isotope": "17O", "quadrupole_coupling_size_MHz": 6.24, "highest_NQR_line_MHz": 1.86}, "N1": {"Vzz_1e21_V_per_m2": -8.61, "asymmetry": 0.28, "isotope": "14N", "quadrupole_coupling_size_MHz": 4.26, "highest_NQR_line_MHz": 3.49}, "N2": {"Vzz_1e21_V_per_m2": -8.66, "asymmetry": 0.3, "isotope": "14N", "quadrupole_coupling_size_MHz": 4.28, "highest_NQR_line_MHz": 3.53}, "Cl": {"Vzz_1e21_V_per_m2": 33.6, "asymmetry": 0.13, "Vzz_axis": "towards a neighbouring C", "isotope": "35Cl", "quadrupole_coupling_size_MHz": 66.5, "highest_NQR_line_MHz": 33.3}}}, "ground_state": {"method": "r²SCAN+rVV10", "program": "dft", "energy_above_hull_meV_per_atom": 270, "magnetic_order": "none"}, "notes_on_the_results": {"notes": ["By Löwdin's projections, Cl's p orbital along the axis of Vzz holds 1.30 electrons, and the two across it 1.94 each on average. These counts move charge from anions to cations, so they compare only between sites with like neighbours, and to about 0.03 electron. In our tests such counts followed large changes of a gradient, but not always those of about 10%.", "The remaining notes are on the crystal's structure and ground state.", "Its volume ends 7% smaller than in the measured structure from which it began. The calculation leaves out thermal and zero-point expansion.", "In our tests on crystals of molecules, so narrow a gap in r²SCAN+rVV10 was typically 25 to 40% narrower than HSE06's, which may itself be too narrow."]}, "run_times": {"this_property": ["r²SCAN+rVV10 single point with electric field gradients (58 atoms, 80 k-points): 35 s on 16 vCPUs (Intel Xeon).", "r²SCAN+rVV10 single point (58 atoms, 80 k-points): 43 s on 16 vCPUs (AMD EPYC).", "Together these used 21 vCPU-minutes."]}}